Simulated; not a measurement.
{"formula": "MgNi2(PO4)2", "space_group": "C2/c", "property": "relaxed structure and formation energy", "method": {"name": "r²SCAN+U (U = 2.4 eV on Ni)", "program": "dft", "known_error": "On oxides and halides with a U in our tests, it missed measured formation enthalpies by 0.03 eV per atom and volumes by 1% on average. Its competing phases and elements may have used any of our builds. Put on one zero, their energies agreed within 0.13 meV per atom in nine of ten, but about one magnetic run in fifty ended in another state."}, "notes": ["The hull is built from a list of measured and predicted phases of these elements, in the same method. Most of those were relaxed by a learned potential and then loosely by DFT, which in a few left the potential's cell as it was.", "The energies of the metals with a U, and of O₂, F₂ and Cl₂, each have a shift that is fitted to measured formation enthalpies.", "A label such as Ni1 counts that element's sites, in the structure's order.", "The formation energy is relative to hcp Mg, Ni's fitted energy, black P (measured enthalpies usually start from red P or else from white P, which lies higher) and O₂'s fitted energy.", "Its gap is called direct or indirect in the zone of the magnetic cell, which is twice as large as the crystal's primitive cell and folds its bands.", "In our tests on oxides of divalent Mn or Ni, the gap in r²SCAN with a U was mostly too narrow, by up to 1.8 eV.", "r²SCAN+U can choose the wrong magnetic order, or give one to a crystal that really has none."], "caution": "Some of these results are doubtful; see the notes after them.", "values": {"formation_energy_eV_per_atom": -2.276, "energy_above_hull_meV_per_atom": 37, "band_gap_eV": 3.51, "gap_is_direct": true, "least_direct_gap_eV": 3.51, "density_g_per_cm3": 3.91, "volume_Å3_per_atom": 10.84, "magnetic_order": "antiferromagnetic", "kind_of_order_is_decided_in_this_method": true, "net_moment_μB_per_formula_unit": 0.0, "dimensions_of_bonding": 3, "is_polar": false, "nearest_neighbours_Å": {"P–O": 1.53, "Ni–O": 1.95, "Mg–O": 2.06}, "neighbours": {"Mg": "7 O (5 at 2.06 to 2.15 and 2 at 2.66 to 2.70 Å)", "Ni1": "6 O (2 at 1.97, 2 at 2.08 and 2 at 2.33 Å) [NiO₆ octahedron, uneven bonds, angles 76 to 104°]", "Ni2": "4 O at 1.95 Å [NiO₄, with angles of 95, 98, 108 and 144°]", "Ni3": "6 O (5 at 1.97 to 2.11 and 1 at 2.70 Å) [1 more O at 2.96 Å]", "P1 and P2": "4 O at 1.53 to 1.55 Å", "O1, O4 and O8": "1 P at 1.54 to 1.55 Å, 1 Ni at 1.97 to 2.08 Å and 1 Mg at 2.10 to 2.12 Å", "O2": "1 P at 1.53 Å, 1 Ni at 1.95 Å (P–O–Ni 126°) and 1 Mg at 2.66 Å", "O3": "1 P at 1.55 Å and 3 Ni (1 at 2.11, 1 at 2.33 and 1 at 2.70 Å)", "O5 and O7": "1 P at 1.54 to 1.55 Å and 2 Ni at 1.95 to 2.04 Å", "O6": "1 P at 1.53 Å and 2 Mg at 2.06 and 2.15 Å"}, "shortest_distances_of_other_pairs_Å": {"Ni–P": 2.89, "Mg–P": 2.95, "Ni–Ni": 3.13, "Mg–Ni": 3.42, "Mg–Mg": 3.77}, "lowest_mixture_of_other_formulas": [{"formula": "Ni3(PO4)2", "space_group": "P2_1/c", "share_of_atoms": 0.667, "formation_energy_eV_per_atom": -1.996, "structure_is_from": "the Materials Project"}, {"formula": "Mg3(PO4)2", "space_group": "P2_1/c", "share_of_atoms": 0.333, "formation_energy_eV_per_atom": -2.946, "structure_is_from": "the Materials Project"}], "energy_above_that_mixture_meV_per_atom": 37}, "structure": {"cell": {"a": 15.825, "b": 4.767, "c": 16.877, "beta": 117.7}, "sites": [["Mg", "8f", 0.1686, 0.1596, 0.1605], ["Ni", "4c", 0.25, 0.25, 0], ["Ni", "4e", 0, 0.099, 0.25], ["Ni", "8f", 0.0902, 0.1932, 0.4623], ["P", "8f", 0.0234, 0.3005, 0.6168], ["P", "8f", 0.218, 0.2168, 0.3677], ["O", "8f", 0.0398, 0.3775, 0.1204], ["O", "8f", 0.065, 0.1685, 0.7098], ["O", "8f", 0.0846, 0.2445, 0.9407], ["O", "8f", 0.0784, 0.1546, 0.5732], ["O", "8f", 0.1148, 0.2245, 0.3544], ["O", "8f", 0.2255, 0.3336, 0.2868], ["O", "8f", 0.2249, 0.0943, 0.5499], ["O", "8f", 0.2402, 0.4191, 0.1092]], "relaxed_in": "r²SCAN+U (U = 2.4 eV on Ni)", "before_relaxation": {"source": "a calculated one from the Materials Project", "space_group": "C2/c", "cell": {"a": 17.064, "b": 4.94, "c": 16.347, "beta": 120.12}, "sites": [["Mg", "8f", 0.1494, 0.2064, 0.1266], ["Ni", "4c", 0.25, 0.25, 0], ["Ni", "4e", 0, 0.1098, 0.25], ["Ni", "8f", 0.098, 0.2015, 0.4693], ["P", "8f", 0.0223, 0.2996, 0.6134], ["P", "8f", 0.2102, 0.221, 0.3581], ["O", "8f", 0.0258, 0.3847, 0.1107], ["O", "8f", 0.0502, 0.1862, 0.71], ["O", "8f", 0.0774, 0.2176, 0.9629], ["O", "8f", 0.0913, 0.1831, 0.5865], ["O", "8f", 0.1186, 0.227, 0.3576], ["O", "8f", 0.202, 0.2948, 0.2646], ["O", "8f", 0.2275, 0.0655, 0.5624], ["O", "8f", 0.2406, 0.4456, 0.1034]]}}, "notes_on_the_results": {"notes": ["DFT reaches this structure both by itself and after a learned potential has taken the relaxation's first steps. No distortion of lower symmetry was looked for, except any that an order of spins or orbitals brings, so the crystal may be unstable against one.", "The crystal's relaxation moved far from the starting structure.", "Through its 7 O, Mg shares edges with 2 Ni and 2 P, and corners with 2 Mg, 2 Ni and 3 P. Through its 6 O, Ni1 shares edges with 2 Mg and 2 Ni, and corners with 2 Ni (Ni–O–Ni 88°) and 6 P. Through its 4 O, Ni2 shares corners with 2 Mg, 2 Ni (Ni–O–Ni 108°) and 4 P. Through its 6 O, Ni3 shares edges with 1 Mg, 1 Ni and 1 P, and corners with 1 Mg, 4 Ni (Ni–O–Ni 88 to 164°) and 4 P. Through its 4 O, P1 shares edges with 1 Mg and 1 Ni, and corners with 1 Mg and 4 Ni. Through its 4 O, P2 shares an edge with 1 Mg, and corners with 2 Mg and 5 Ni.", "Another structure of this formula, one from the Materials Project in space group Amm2, lies 33 meV per atom above the crystal.", "Occupations of the d shells' natural orbitals, out of 1 for each spin, with U = 2.4 eV on Ni: Ni1, majority 1.00 × 4, 0.99 and minority 1.00 × 2, 0.99, 0.15, 0.08; Ni2, majority 1.00 × 3, 0.99 × 2 and minority 1.00 × 3, 0.13, 0.11; Ni3, majority 1.00 × 4, 0.99 and minority 1.00 × 2, 0.99, 0.15, 0.10.", "The electrons with a U may settle in several states, and this is the lowest that a search found in this cell."]}, "run_times": {"relaxation_and_ground_state": ["The learned potential PET-OMat, first guess at the structure, which DFT may not use (52 atoms): 18 s on 4 vCPUs (AMD EPYC).", "r²SCAN+U single point, 62 runs (spin-polarised): from 11 s (52 atoms, 15 k-points, light settings) to 7.3 min (104 atoms, 60 k-points) on 16 vCPUs, summing to 43 min.", "r²SCAN+U single point (52 atoms, 15 k-points, light settings): 23 s on 4 vCPUs (Intel Xeon).", "r²SCAN+U search for the lowest filling of the orbitals, 2 runs (52 atoms, 5 k-points, spin-polarised, light settings): 11 to 13 min each on 4 vCPUs (Intel Xeon).", "r²SCAN+U search for the lowest filling of the orbitals (104 atoms, 4 k-points, spin-polarised, light settings): 2.2 min on 16 vCPUs (Intel Xeon).", "r²SCAN+U relaxation, 3 runs (52 atoms, spin-polarised): from 25 s (15 k-points, 2 steps) to 76 s (16 k-points, 9 steps) on 16 vCPUs (Intel Xeon), summing to 2.5 min.", "r²SCAN+U single point with band energies, 2 runs (104 atoms, 60 k-points, spin-polarised): 7.6 min (bands at 37 k-points) and 10 min (bands at 76 k-points) on 16 vCPUs (Intel Xeon).", "Together these used 19 vCPU-hours."]}}